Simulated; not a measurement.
{"formula": "C13H18Cl2FeN4O", "space_group": "P1", "property": "effective masses", "method": {"name": "r²SCAN+rVV10 without spin–orbit coupling or phonons, as the bare bands' conductivity masses, averaged over each edge's carriers at 300 K", "program": "The DFT code and BoltzTraP2 26.3.1"}, "notes": ["A carrier's mass is the harmonic mean over directions.", "The distance to the next band is the least at one k-point, among the states within 0.1 eV of the edge.", "A density-of-states mass is that of one band with both spins which would hold as many carriers.", "The moments are held in their order, which a real crystal may have lost at 300 K. Another order, even of nearly the same energy, can halve or double a heavy mass.", "Values are capped at 50 mₑ. A heavier mass is only rough, and the interpolation's noise can make it far too light.", "Coordinates of k are in the reciprocal axes of the conventional cell.", "The remaining notes are on the crystal's structure and ground state.", "Without a U, the gap in r²SCAN+rVV10 of a compound with moments on an open d shell can be several times too narrow.", "r²SCAN+rVV10 can choose the wrong magnetic order, or give one to a crystal that really has none."], "caution": "Some of these results are doubtful; see the notes after them.", "structure": {"cell": {"a": 6.877, "b": 7.389, "c": 8.976, "alpha": 113.81, "beta": 92.17, "gamma": 108.24}, "sites": [["N", "1a", 0, 0, 0], ["N", "1a", 0.0146, 0.209, 0.33], ["N", "1a", 0.3272, 0.7999, 0.0446], ["N", "1a", 0.4802, 0.6246, 0.3233], ["H", "1a", 0.0116, 0.5009, 0.7292], ["H", "1a", 0.064, 0.4818, 0.2884], ["H", "1a", 0.0933, 0.1908, 0.5507], ["H", "1a", 0.1617, 0.8856, 0.8191], ["H", "1a", 0.1943, 0.7308, 0.5631], ["H", "1a", 0.3253, 0.5831, 0.609], ["H", "1a", 0.3403, 0.346, 0.9299], ["H", "1a", 0.3985, 0.4077, 0.7612], ["H", "1a", 0.4402, 0.7561, 0.3745], ["H", "1a", 0.6175, 0.639, 0.2811], ["H", "1a", 0.596, 0.5128, 0.9404], ["H", "1a", 0.5948, 0.1504, 0.967], ["H", "1a", 0.6443, 0.0255, 0.6718], ["H", "1a", 0.7113, -0.0059, 0.2246], ["H", "1a", 0.7382, 0.2508, 0.2533], ["H", "1a", 0.821, 0.11, 0.4811], ["H", "1a", 0.8518, 0.4784, 0.559], ["H", "1a", 0.937, 0.8892, 0.5957], ["Fe", "1a", 0.177, 0.9855, 0.2019], ["C", "1a", 0.0314, 0.9391, 0.8439], ["C", "1a", 0.1476, 0.4265, 0.3573], ["C", "1a", 0.1807, 0.5716, 0.544], ["C", "1a", 0.3494, 0.4341, 0.2943], ["C", "1a", 0.3719, 0.653, 0.9761], ["C", "1a", 0.43, 0.4702, 0.8963], ["C", "1a", 0.7158, 0.087, 0.9264], ["C", "1a", 0.7451, 0.0181, 0.7636], ["C", "1a", 0.8157, 0.1348, 0.217], ["C", "1a", 0.8455, 0.074, 0.0415], ["C", "1a", 0.9067, 0.9426, 0.7211], ["C", "1a", 0.9735, 0.2256, 0.496], ["C", "1a", 0.9915, 0.454, 0.596], ["O", "1a", 0.3894, 0.2704, 0.2174], ["Cl", "1a", 0.3913, 0.0595, 0.4642], ["Cl", "1a", 0.9083, 0.6804, 0.1859]], "relaxed_in": "r²SCAN+rVV10", "starting_structure": "a measured one from the Crystallography Open Database"}, "values": {"electron_mass_mₑ": 39, "electron_masses_by_direction_mₑ": {"at 15° from [101]": 19, "at 16° from the normal to the ac plane": 48, "at 17° from [10−1]": "over 50"}, "electron_density_of_states_mass_mₑ": 10, "effective_density_of_conduction_states_at_300_K_per_cm3": 7.9e+20, "conduction_bottom_at": "Γ", "distance_to_the_next_conduction_band_of_its_spin_eV": 0.08, "distance_to_the_conduction_bottom_of_the_other_spin_eV": 0.35, "hole_mass_mₑ": "over 50", "hole_masses_by_direction_mₑ": {"at 5° from [011]": 33, "at 16° from the normal to the bc plane": "over 50", "at 20° from [01−1]": "over 50"}, "hole_density_of_states_mass_mₑ": 13, "effective_density_of_valence_states_at_300_K_per_cm3": 1.1e+21, "valence_top_at": "zone-boundary point k = (0.5, 0, 0)", "distance_to_the_next_valence_band_of_its_spin_eV": 2.66, "distance_to_the_valence_top_of_the_other_spin_eV": 1.26}, "ground_state": {"method": "r²SCAN+rVV10", "program": "dft", "energy_above_hull_meV_per_atom": 175, "magnetic_order": "ferromagnetic", "kind_of_order_is_decided_in_this_method": false}, "notes_on_the_results": {"notes": ["Electrons, whose edge lies at Γ: 18.7 mₑ at 15° from [101], 48.5 at 16° from the normal to the ac plane and 370 at 17° from [10−1], with a harmonic mean of 39.1. Their density-of-states mass, that of one band with both spins which would hold as many carriers as all their valleys do, is 9.95 mₑ. At the edge's own wavevector, the next band of its spin lies 0.13 eV higher. Among the states within 0.1 eV of the edge, that vertical distance falls to about 0.08 eV. The other spin's edge lies about 0.35 eV higher.", "Holes, whose edge lies at the zone-boundary point k = (0.5, 0, 0): 32.8 mₑ at 5° from [011], 170 at 16° from the normal to the bc plane and 1300 at 20° from [01−1], with a harmonic mean of 81. Their density-of-states mass, that of one band with both spins which would hold as many carriers as all their valleys do, is 12.8 mₑ. At the edge's own wavevector, the next band of its spin lies 2.80 eV lower. Among the states within 0.1 eV of the edge, that vertical distance falls to about 2.66 eV. The other spin's edge lies about 1.26 eV lower.", "The gap of these bands, 1.09 eV, is well under HSE06's, 3.07, but HSE06 can overstate the gaps of such compounds, so either may be the nearer.", "The remaining notes are on the crystal's structure and ground state.", "The magnetic order is undecided, since the lowest states are too close to rank with confidence."], "on_the_method": {"known_error": "We have no test on magnets or on crystals of molecules or on bands as narrow as its electrons' and holes', whose masses depend strongly on the functional, and whose real carriers often hop as small polarons."}}, "run_times": {"this_property": ["r²SCAN+rVV10 single point with band energies, 4 runs (39 atoms, 120 k-points, spin-polarised): from 54 s (bands at 47 k-points) to 2.4 min (bands at 320 k-points) on 16 vCPUs, summing to 6.8 min.", "BoltzTraP2, band interpolation and Boltzmann transport (39 atoms, 4 bands, 81 irreducible k-points): 3 s on 4 vCPUs (AMD EPYC).", "Together these used 1.8 vCPU-hours."]}}